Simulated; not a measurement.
{"formula": "Y2MnCrO6", "space_group": "P2_1/c", "property": "altermagnetism and spin splitting", "method": {"name": "r²SCAN+U (U = 1.7 eV on Mn and 1 eV on Cr)", "program": "dft", "known_error": "Its classing of a given order agreed with a second analysis for all 137 antiferromagnets in our tests, so it is as sure as the calculated order and structure."}, "notes": ["The remaining notes are on the crystal's structure and ground state.", "In our tests on oxides, the gap in r²SCAN with a U missed measured ones by 0.5 eV on average, and was about as often too wide as too narrow.", "r²SCAN+U can choose the wrong magnetic order, or give one to a crystal that really has none."], "structure": {"cell": {"a": 7.511, "b": 5.257, "c": 5.641, "beta": 90.42}, "sites": [["Y", "4e", 0.2503, 0.0184, 0.4263], ["Mn", "2a", 0, 0, 0], ["Cr", "2b", 0.5, 0, 0], ["O", "4e", 0.0549, 0.203, 0.6792], ["O", "4e", 0.2506, 0.6108, 0.5373], ["O", "4e", 0.4448, 0.193, 0.698]], "relaxed_in": "r²SCAN+U (U = 1.7 eV on Mn and 1 eV on Cr)", "starting_structure": "a calculated one from the Materials Project"}, "values": {"is_altermagnet": false, "largest_spin_moment_within_a_sphere_μB": 3.33, "best_other_order_less_best_altermagnet_meV_per_magnetic_atom": -31}, "ground_state": {"method": "r²SCAN+U", "program": "dft", "energy_above_hull_meV_per_atom": 9, "magnetic_order": "antiferromagnetic"}, "notes_on_the_results": {"notes": ["In the calculated order, spins are opposed in half of the Cr–Mn pairs at 3.76 Å and in all of the Cr–Cr pairs at 3.86 Å. The real crystal's pattern can be another.", "It isn't an altermagnet, since a translation takes one spin's atoms to the other's, which makes the two spins' bands the same at every k-point. Of the orders that were searched, the best altermagnet lies 31 meV per Mn or Cr atom higher. That compares the best order of each sort on the structure and k-points of the search's rougher runs, and so leaves out what each gains by relaxing."]}}